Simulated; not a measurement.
{"formula": "La3PtSi3", "space_group": "C2/m", "property": "relaxed structure and formation energy", "method": {"name": "r²SCAN", "program": "dft", "known_error": "On alloys and other crystals with few anions or none in our tests, it missed measured formation enthalpies by 0.05 eV per atom and volumes by 1.5% on average. Its competing phases and elements may have used any of our builds. Put on one zero, their energies agreed within 0.13 meV per atom in nine of ten, but about one magnetic run in fifty ended in another state."}, "notes": ["DFT took every step of the relaxation. No distortion of lower symmetry was looked for, except any that an order of spins or orbitals brings, so the crystal may be unstable against one.", "The values with spin–orbit coupling rest on a further run, with no atom moved and the spins started along c. All the others leave it out.", "The hull is built from a list of measured and predicted phases of these elements, in the same method. Most of those were relaxed by a learned potential and then loosely by DFT, which in a few left the potential's cell as it was.", "In our tests the cohesive energies of 22 transition metals missed by 0.4 eV per atom on average, and a compound carries its elements' errors in proportion.", "The states at the Fermi level are averaged over about 0.1 eV.", "A label such as La1 counts that element's sites, in the structure's order.", "The formation energy is relative to double hcp La, fcc Pt and diamond Si.", "r²SCAN can give a metal moments that are too large, or that the real one lacks, and can choose the wrong order."], "caution": "Some of these results are doubtful; see the notes after them.", "structure": {"cell": {"a": 11.29, "b": 4.388, "c": 15.054, "beta": 113.86}, "sites": [["La", "4i", 0.0909, 0, 0.3974], ["La", "4i", 0.1012, 0, 0.924], ["La", "4i", 0.2722, 0, 0.2187], ["Pt", "4i", 0.207, 0, 0.6308], ["Si", "4i", 0.3907, 0, 0.4408], ["Si", "4i", 0.3977, 0, 0.9272], ["Si", "4i", 0.4297, 0, 0.7739]], "relaxed_in": "r²SCAN", "before_relaxation": {"source": "a guess, made by putting other elements into a known structure and scaling its cell", "space_group": "C2/m", "cell": {"a": 10.86, "b": 4.398, "c": 14.599, "beta": 110.32}, "sites": [["La", "4i", 0.0281, 0, 0.3825], ["La", "4i", 0.0982, 0, 0.9224], ["La", "4i", 0.2454, 0, 0.2391], ["Pt", "4i", 0.2476, 0, 0.6157], ["Si", "4i", 0.3518, 0, 0.4669], ["Si", "4i", 0.3765, 0, 0.9233], ["Si", "4i", 0.4658, 0, 0.7647]]}}, "values": {"formation_energy_eV_per_atom": -0.985, "energy_above_hull_meV_per_atom": 21, "cohesive_energy_eV_per_atom": 5.48, "band_gap_eV": 0.0, "states_at_fermi_level_per_eV_per_atom": 0.4, "unenhanced_sommerfeld_coefficient_mJ_per_K2_per_mol_of_atoms": 0.94, "density_g_per_cm3": 6.78, "volume_Å3_per_atom": 24.36, "magnetic_order": "antiferromagnetic", "kind_of_order_is_decided_in_this_method": false, "net_moment_μB_per_formula_unit": 0.0, "formation_energy_with_spin_orbit_eV_per_atom": -0.982, "band_gap_with_spin_orbit_eV": 0.0, "states_at_fermi_level_with_spin_orbit_per_eV_per_atom": 0.4, "dimensions_of_bonding": 3, "is_polar": false, "nearest_neighbours_Å": {"Si–Si": 2.39, "Pt–Si": 2.5, "La–Si": 3.06}, "neighbours": {"La1": "7 Si at 3.18 to 3.40 Å, 4 Pt (1 at 3.21, 1 at 3.22 and 2 at 3.31 Å) and 1 La at 3.98 Å", "La2": "7 Si at 3.13 to 3.33 Å and 6 La at 3.74 to 3.89 Å", "La3": "6 Si at 3.06 to 3.32 Å, 2 Pt at 3.09 Å and 7 La at 3.74 to 4.14 Å", "Pt": "3 Si (2 at 2.50 and 1 at 2.56 Å) and 6 La at 3.09 to 3.31 Å", "Si1": "1 Si at 2.39 Å, 2 Pt at 2.50 Å and 6 La at 3.06 to 3.40 Å", "Si2": "2 Si at 2.46 and 2.48 Å (113° apart) and 7 La at 3.13 to 3.33 Å", "Si3": "1 Si at 2.48 Å, 1 Pt at 2.56 Å (Si–Si–Pt 109°) and 7 La (2 at 3.18, 2 at 3.20 and 3 at 3.32 Å)"}, "lowest_mixture_of_other_formulas": [{"formula": "La2PtSi3", "space_group": "P6/mmm", "share_of_atoms": 0.571, "formation_energy_eV_per_atom": -1.102, "structure_is_from": "our own calculations"}, {"formula": "La4Si3", "space_group": "I-43d", "share_of_atoms": 0.333, "formation_energy_eV_per_atom": -0.762, "structure_is_by_analogy": true}, {"formula": "LaPt", "space_group": "Cmcm", "share_of_atoms": 0.095, "formation_energy_eV_per_atom": -1.273, "structure_is_from": "the Materials Project"}], "energy_above_that_mixture_meV_per_atom": 21}, "notes_on_the_results": {"notes": ["The crystal's relaxation moved far from the starting structure.", "Started from a learned potential's guess instead, DFT relaxes the crystal into another form, which isn't clearly lower.", "Another structure of this formula, one from Alexandria in space group Imm2, lies 16 meV per atom above the crystal.", "The magnetic order is undecided, since the lowest states are too close to rank with confidence."]}, "run_times": {"relaxation_and_ground_state": ["The learned potential PET-MAD, first guess at the structure, which DFT may not use (14 atoms): 11 s on 4 vCPUs (AMD EPYC).", "r²SCAN single point, 3 runs (14 atoms): from 16 s (108 k-points, light settings) to 23 s (36 k-points, spin-polarised) on 4 vCPUs, summing to 62 s.", "r²SCAN single point, 34 runs: from 7 s (14 atoms, 120 k-points, light settings) to 88 s (28 atoms, 60 k-points, spin-polarised, light settings) on 16 vCPUs, summing to 23 min.", "r²SCAN relaxation, 5 runs (spin-polarised): from 27 s (14 atoms, 54 k-points, 9 steps) to 95 s (14 atoms, 144 k-points, 8 steps) on 16 vCPUs, summing to 4.8 min.", "r²SCAN single point with band energies (28 atoms, 144 k-points, bands at 117 k-points, spin-polarised): 2.5 min on 16 vCPUs (Intel Xeon).", "r²SCAN single point with density of states (28 atoms, 36 k-points, 288-point k-mesh for the density of states, spin-polarised): 3.4 min on 16 vCPUs (Intel Xeon).", "r²SCAN+SOC single point with density of states (28 atoms, 36 k-points, 288-point k-mesh for the density of states): 4.4 min on 16 vCPUs (AMD EPYC).", "Together these used 10 vCPU-hours."]}}